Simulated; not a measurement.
{"formula": "MgIn2IrO6", "space_group": "R3", "property": "altermagnetism and spin splitting", "method": {"name": "r²SCAN", "program": "dft", "known_error": "Its classing of a given order agreed with a second analysis for all 137 antiferromagnets in our tests, so it is as sure as the calculated order and structure."}, "notes": ["These values belong to the calculated collinear order, which may well not be the real one, and another order would have others.", "The values leave out spin–orbit coupling.", "The remaining notes are on the crystal's structure and ground state.", "The ground state's two gaps alone don't show whether spin–orbit coupling has inverted the bands.", "The magnetic orders were compared without spin–orbit coupling, which is strong on Ir, and can change which is lowest.", "r²SCAN can choose the wrong magnetic order, or give one to a crystal that really has none."], "caution": "The crystal's structure or ground state is in some doubt; see the notes after the results.", "structure": {"cell": {"a": 5.352, "c": 14.024}, "sites": [["Mg", "3a", 0, 0, 0], ["In", "3a", 0, 0, 0.2147], ["In", "3a", 0, 0, 0.7204], ["Ir", "3a", 0, 0, 0.5092], ["O", "9b", 0.0124, 0.3804, 0.7693], ["O", "9b", 0.0233, 0.7189, 0.6002]], "relaxed_in": "r²SCAN", "starting_structure": "a calculated one from the Alexandria database"}, "values": {"is_altermagnet": false, "largest_spin_moment_within_a_sphere_μB": 0.48}, "ground_state": {"method": "r²SCAN", "program": "dft", "energy_above_hull_meV_per_atom": 98, "magnetic_order": "antiferromagnetic"}, "notes_on_the_results": {"notes": ["In the calculated order, spins are parallel out to 5.35 Å, and opposed in all of the Ir–Ir pairs at 5.60 Å and in all at 7.75 Å. The real crystal's pattern can be another.", "It isn't an altermagnet, since a translation takes one spin's atoms to the other's, which makes the two spins' bands the same at every k-point. None of the orders that were searched is one.", "The remaining notes are on the crystal's structure and ground state.", "A distortion to a lower symmetry strains the crystal by up to 1.0% and shifts atoms by up to 0.03 Å, which is averaged out in the structure that is given.", "Without a U, the gap in r²SCAN of a compound with moments on an open d shell can be several times too narrow."]}}